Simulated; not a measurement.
{"formula": "Hf3Ru4P4", "space_group": "Immm", "property": "Mössbauer parameters", "of": {"nucleus": "99Ru"}, "method": {"name": "r²SCAN", "program": "dft", "known_error": "In our tests its isomer shifts missed 11 measured ones by 0.06 mm/s on average, of a range of 1.9."}, "notes": ["The parameters are for atoms at rest. Velocities are for the γ ray of 89.4 keV. The coupling is eQVzz, for the excited level's tabulated quadrupole moment Q of +231 mb (Stone, IAEA, INDC(NDS)-0833, 2021).", "The isomer shift is against Ru metal, from the density at the nucleus by a straight line that is fitted to the measured shifts of 11 sites. Four of those are complex ions, which we calculated in salts of our own choice. We haven't compared this nucleus's calculated couplings with measured ones.", "Spin–orbit coupling is left out, which can move the gradients at and beside Hf. In our tests it moved some heavy elements' by next to nothing, and Bi's in Bi₂Se₃ by over half."], "caution": "Some of these results are doubtful; see the notes after them.", "values": {"sites": {"Ru": {"isomer_shift_mm_per_s": -0.42, "quadrupole_coupling_mm_per_s": 0.07, "Vzz_1e21_V_per_m2": 0.87, "asymmetry": 0.66, "Vzz_axis": "towards a neighbouring P"}}}, "structure": {"cell": {"a": 3.785, "b": 6.847, "c": 12.557}, "sites": [["Hf", "2a", 0, 0, 0], ["Hf", "4j", 0.5, 0, 0.3814], ["Ru", "8l", 0, 0.2982, 0.3268], ["P", "4h", 0, 0.2042, 0.5], ["P", "4i", 0, 0, 0.2206]], "relaxed_in": "r²SCAN", "starting_structure": "a calculated one from the Alexandria database"}, "ground_state": {"method": "r²SCAN", "program": "dft", "energy_above_hull_meV_per_atom": 66, "magnetic_order": "none"}, "notes_on_the_results": {"notes": ["At Ru, a coarser mesh of k-points changes the quadrupole coupling by 0.01 mm/s.", "By Löwdin's projections, Ru's d orbitals hold 7.49 electrons, and dxy + dx²−y² − (dxz + dyz)/2 − dz² is +0.07, with z along the axis of Vzz. These counts move charge from anions to cations, so they compare only between sites with like neighbours, and to about 0.03 electron. A positive imbalance makes Vzz more positive, but uneven p orbitals, which aren't counted, often outweigh it."]}, "run_times": {"this_property": ["r²SCAN single point with electric field gradients (11 atoms, 1,280 k-points): 41 s on 16 vCPUs (Intel Xeon).", "r²SCAN single point with electric field gradients (11 atoms, 540 k-points): 45 s on 4 vCPUs (Intel Xeon).", "r²SCAN single point (11 atoms, 540 k-points): 63 s on 4 vCPUs (Intel Xeon).", "Together these used 18 vCPU-minutes."]}}